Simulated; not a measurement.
{"formula": "Cs2Ba2TeO6", "space_group": "C2/m", "property": "effective masses", "method": {"name": "r²SCAN without spin–orbit coupling or phonons, as the bare bands' conductivity masses, averaged over each edge's carriers at 300 K", "program": "The DFT code and BoltzTraP2 26.3.1", "known_error": "In our tests against HSE06 with spin–orbit coupling, r²SCAN's mean masses were 8% off for the electrons of 12 semiconductors and 13% off for the holes of nine, which were mostly too light."}, "notes": ["A carrier's mass is the harmonic mean over directions.", "The distance to the next band is the least at one k-point, among the states within 0.1 eV of the edge.", "The remaining notes are on the crystal's structure and ground state.", "The gap in r²SCAN is typically 20 to 30% too narrow, by our tests."], "structure": {"cell": {"a": 6.576, "b": 10.929, "c": 7.113, "beta": 105.16}, "sites": [["Cs", "4g", 0, 0.1673, 0], ["Ba", "4h", 0, 0.338, 0.5], ["Te", "2c", 0, 0, 0.5], ["O", "4i", 0.1918, 0, 0.3294], ["O", "8j", 0.1729, 0.1291, 0.6559]], "relaxed_in": "r²SCAN", "starting_structure": "a calculated one from the Alexandria database"}, "values": {"electron_mass_mₑ": 0.53, "electron_masses_by_direction_mₑ": {"at 11° from [101]": 0.45, "along b": 0.54, "at 6° from [10−1]": 0.63}, "electron_density_of_states_mass_mₑ": 0.52, "effective_density_of_conduction_states_at_300_K_per_cm3": 9.5e+18, "conduction_bottom_at": "Γ", "distance_to_the_next_conduction_band_eV": 1.54, "hole_mass_mₑ": 2.9, "hole_masses_by_direction_mₑ": {"at 3° from a": 1.8, "along b": 2.2, "at 3° from the normal to the ab plane": 35}, "hole_density_of_states_mass_mₑ": 4.3, "effective_density_of_valence_states_at_300_K_per_cm3": 2.2e+20, "valence_top_at": "Γ", "distance_to_the_next_valence_band_eV": 0.1}, "ground_state": {"method": "r²SCAN", "program": "dft", "energy_above_hull_meV_per_atom": 69, "magnetic_order": "none"}, "run_times": {"this_property": ["r²SCAN single point with band energies, 5 runs (11 atoms, 45 k-points): from 7 s (bands at 320 k-points) to 25 s (bands at 72 k-points) on 16 vCPUs, summing to 60 s.", "BoltzTraP2, band interpolation and Boltzmann transport (11 atoms, 4 bands, 593 irreducible k-points): 6 s on 4 vCPUs (AMD EPYC).", "Together these used 16 vCPU-minutes."]}}